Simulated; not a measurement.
{"fragment": "Rh(cyclo[CCHCHCHCH])", "formula": "RhC5H4", "covered_by": "Al(CH3)*, 2 in the cell, or 2.0 a nm²", "face": "RhAl(110)", "about": "Part of a network of reactions for the thermal atomic layer deposition of RhAl on itself. The slab was cut from the crystal at rev-vdW-DF2's lattice (a = 2.990 Å), and is 6.4 Å thick, with its lowest 50% of atoms held and Al and Rh outermost. In rev-vdW-DF2 it had the lowest surface energy of 8 endings of 5 low-index faces that aren't polar, each in its smallest cell, at chemical potentials midway between those of the film's equilibria with its two neighbouring solids. In rev-vdW-DF2's tests of this slab with Cl, CO and an adatom, a finer k-mesh than the energies' moved an energy of adsorption by up to 0.04 eV (2.3%), a wider cell (where the site was the same) by 0.009 eV (0.5%), and more held layers by 0.06 eV (3.7%), where the percentages are of those energies' mean size.", "method": "Plane-wave PAW DFT in our DFT code. rev-vdW-DF2 made the structures and vibrations, from starts that learned potentials proposed, and r²SCAN+rVV10, optB88-vdW and RPBE are single points on those structures. optB88-vdW is close kin to rev-vdW-DF2, so their agreement shows little. RPBE has no dispersion, so it binds large fragments too weakly, to the slab and to each other. A star marks what is adsorbed. Energies are electronic, with no zero-point energy unless they say so. PET-MAD ran with D3 dispersion. The slab is Al32Rh32, with its lowest 32 atoms held, in a cell of 1.01 nm² by 25 Å, with a dipole correction. Its k-mesh is 2×2 shifted for structures and 3×3 for energies, which are extrapolated from a Gaussian smearing of 0.2 eV. Each energy had a search for lower electronic states. rev-vdW-DF2's also tested for a magnet, and the other methods have spin only where it found one. In a bond or a structure the slab's atoms are marked (s) and the layer's (l), and z is from the slab's highest atom under the layer alone. Atoms count as bonded within 1.22 times the sum of their covalent radii plus 0.1 Å, and hollows of different stacking aren't told apart. Wavenumbers are with the slab held still, so by the reduced mass the stretch of a bond to one of its atoms is too low, by up to about half where that atom is much the lighter. The layer is held still too, so the stretch of a heavy atom's bond to one of its light atoms can be several times too low. The layer's copies are spectators, and whatever the equation names is added to them. Every structure has that same count, which stay whole on the slab but are arranged anew, and its energy is taken against the layer alone, as its own search arranged it, which needn't be the lowest way. What is added can squeeze the spectators into the rest of a small cell, which can cost more than on a wide face at this coverage. Only a metal atom that is added, bare or in a complex, may bond to spectators, and not if one of its ligands is their like. Any other bond to one counts as another species, and so as another step. Whether such a layer would form, or last at a process's temperature, isn't tested here.", "the_layer_alone_in_rev-vdW-DF2": {"copies_by_their_bonds": {"Al to 2 Al and 2 Rh": 2}}, "known_errors": ["Against 9 binding energies of H, O and small molecules on Ru, Rh and Ir, derived from measurements, the mean absolute error was 0.33 eV (29% of the mean size) in rev-vdW-DF2, 0.49 (43%) in r²SCAN+rVV10, 0.33 (29%) in optB88-vdW and 0.29 (25%) in RPBE. In rev-vdW-DF2, all of them were too strong. RPBE's error is mostly that of NH₃ and two alkanes, which it binds too weakly or not at all. In rev-vdW-DF2, 7 differences between them of over 0.2 eV (0.61 on average) were 25% off, and 100% had the right sign. So rev-vdW-DF2 missed our pass mark (0.2 eV and 25%, with differences under 50% off and 85% right in sign). Trends between faces are barely tested. No measured case had a halogen, a precursor or a large ligand, or was on Mo or a compound.", "In all 26 whole reactions that were checked against tabulated enthalpies (of metal halides, carbonyls and RuO₄), all four methods put the way from the gaseous precursor to the film too far uphill, by a mean 1.6 to 1.9 eV a molecule (47% to 57% of the mean size). Their spread doesn't show this error, and how it's shared among the steps is unknown.", "That check is of clean faces. Among spectators only two values were checked, water's binding among O on Ru and CO's barrier to burning among O on Rh (with 0.44 of a layer, against the measured 0.5), and the mean absolute error was 0.18 eV (20% of the mean size) in rev-vdW-DF2, 0.33 (37%) in r²SCAN+rVV10, 0.18 (21%) in optB88-vdW and 0.27 (30%) in RPBE. These are too few for a pass.", "A lower arrangement may exist. A fragment that is no step's reactant has seldom had such a start.", "Of 161 random states and tops on covered faces, a search twice as long from another seed found one lower by over 0.1 eV for 29 (18%), by 1.12 eV at most, and only a higher one for 25. It found one for 1 of the 2 that had none.", "In 14 random cases with no spin in the narrower cells, VASP's r²SCAN+rVV10 gave the saddles' heights over their two ends within 0.008 eV of this program's on average (1.0% of their mean size), and 0.04 eV at worst."], "search": "The learned potential PET-MAD relaxed 72 starts, and then 32 changes to the lowest. Some were set aside, as it bonded to a spectator (6 starts). Another learned potential relaxed the lowest again. DFT relaxed 3 of the proposed structures.", "reaction": "Rh(solid) + 5 CH4(g) → Rh(cyclo[CCHCHCHCH])* + 8 H2(g)", "its_energy_eV": {"covered": {"rev-vdW-DF2": 5.14, "r²SCAN+rVV10": 5.69, "optB88-vdW": 5.16, "RPBE": 6.6, "range": "1.46 eV, 26% of their mean size (0.55 eV without RPBE)", "signs": "agree"}, "clean": {"rev-vdW-DF2": 6.27, "r²SCAN+rVV10": 6.92, "optB88-vdW": 6.28, "RPBE": 7.5}}, "rise_from_the_clean_face_eV": {"rev-vdW-DF2": -1.13, "r²SCAN+rVV10": -1.23, "optB88-vdW": -1.12, "RPBE": -0.9, "range": "0.33 eV, 30% of their mean size (0.11 eV without RPBE)", "signs": "agree"}, "in_rev-vdW-DF2": {"bonded": "Rh to 2 Al and 2 Rh; C to 1 Al and 1 Rh; Rh to a spectator's Al (×2)", "bonded_on_the_clean_face": "Rh to 2 Al and 2 Rh; C to 1 Rh", "bonds_to_the_slab_Å": {"Rh1–Al(s)": [2.44, 2.56], "Rh1–Rh(s)": [2.85, 3.0], "C2–Rh(s)": [2.17], "C2–Al(s)": [2.53]}, "own_bonds_Å": {"Rh1–C2": 2.36, "Rh1–C3": 2.24, "C2–C3": 1.47, "Rh1–C5": 2.25, "C3–C5": 1.44, "Rh1–C7": 2.29, "C5–C7": 1.42, "Rh1–C9": 2.35, "C2–C9": 1.45, "C7–C9": 1.44}, "bader_charge_e": -1.88, "bader_charges_e": {"Rh1": -1.41, "C2": -0.29, "C3": -0.1, "C5": -0.09, "C7": -0.09, "C9": -0.13}, "work_function_eV": {"the_layer_alone": 4.54, "with_it": 4.35}, "wavenumbers_cm-1": "96 123 150 181 191 195 283 313 332 550 577 767 798 802 805 846 870 995 1002 1042 1079 1136 1249 1296 1345 1391 3020 3121 3137 3152", "to_the_nearest_spectators_Å": ["Rh1–Al(l) 2.54", "Rh1–Al(l) 2.55"], "structure_Å": "Rh1 0.00 0.00 1.75; C2 0.33 2.34 1.81; C3 -0.75 1.89 2.69; H4 -1.78 2.25 2.63; C5 -0.25 1.04 3.73; H6 -0.83 0.64 4.57; C7 1.15 0.89 3.52; H8 1.85 0.35 4.15; C9 1.49 1.70 2.38; H10 2.52 1.81 2.03; Al(s) -0.85 -1.47 -0.17; Al(s) 0.94 1.01 -0.26; Rh(s) -1.77 0.99 -0.24; Rh(s) 1.78 -1.45 -0.18; Rh(s) 0.00 3.38 -0.07; Al(l) -2.47 -0.57 1.85; Al(l) 0.67 -2.45 1.90"}, "doubts": ["Some of these results are doubtful; see the notes after them."], "notes_on_the_results": {"doubts": ["In rev-vdW-DF2 1 of 3 starts of Rh(cyclo[CCHCHCHCH])* didn't stay as they were. The lowest of those bonded to a spectator, or changed or pushed off one, 0.38 eV above the given state."]}, "run_times": ["a search for a fragment's layers with the learned potential PET-MAD (124 atoms): 4,062 s on 16 vCPUs (AMD EPYC).", "anneals by molecular dynamics, and relaxations with a learned potential, and not DFT (74 atoms): 90 s on one shared H100.", "relaxations with a learned potential, and not DFT, 2 runs (74 to 84 atoms): 1 to 2 s each on one shared H100.", "rev-vdW-DF2 relaxation of a slab in our DFT code, 8 runs (74 to 84 atoms): 64 to 294 s each on 16 vCPUs (AMD EPYC, Intel Xeon).", "rev-vdW-DF2 single point on a slab in our DFT code, with a search for lower electronic states, 3 runs (74 to 84 atoms): 25 to 227 s each on 16 vCPUs (AMD EPYC).", "a search for a fragment's poses with the learned potential PET-MAD (74 atoms): 378 s on 16 vCPUs (AMD EPYC).", "a search for a fragment's poses among spectators with the learned potential PET-MAD (84 atoms): 428 s on 16 vCPUs (Intel Xeon).", "r²SCAN+rVV10 single point on a slab in our DFT code, with a search for lower electronic states, 2 runs (74 to 84 atoms): 108 to 135 s each on 16 vCPUs (AMD EPYC).", "optB88-vdW single point on a slab in our DFT code, with a search for lower electronic states, 2 runs (74 to 84 atoms): 46 to 58 s each on 16 vCPUs (AMD EPYC, Intel Xeon).", "RPBE single point on a slab in our DFT code, with a search for lower electronic states, 2 runs (74 to 84 atoms): 31 to 41 s each on 16 vCPUs (AMD EPYC).", "rev-vdW-DF2 force constants of an adsorbate by finite differences in our DFT code, 2 runs (84 atoms): 628 to 746 s each on 16 vCPUs (Intel Xeon)."]}